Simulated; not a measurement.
{"formula": "Na3TbBi2Se6", "space_group": "C2/m", "property": "refractive index and optical absorption", "method": {"name": "r²SCAN+rVV10 by independent particles, moved to HSE06's gap, without excitons, local fields, phonons or spin–orbit coupling", "program": "Our DFT code (and our DFT code for the ground state's spin–orbit coupling)", "known_error": "We have no test with 4f electrons held in the core, and in our tests on 54 other crystals with direct gaps over 1.2 eV, it missed the refractive index measured below the gap by 3% on average."}, "notes": ["If p, d or f levels of Bi form a band edge, spin–orbit coupling mixes them, which can brighten a weak or forbidden transition, though not one that parity forbids. The 4f electrons of Tb are held in the core, so every transition from or to them is missing, and the real crystal can absorb light below these onsets.", "The onsets share the error of HSE06's gap. In our tests on 56 compounds of Tl, Pb or Bi, HSE06 without spin–orbit coupling missed the measured gap by 0.5 eV on average, and was usually too wide.", "Coordinates of k are in the reciprocal axes of the conventional cell.", "The remaining notes are on the crystal's structure and ground state.", "Tb is calculated as trivalent, with its 4f electrons held in the core, so their moment and levels are left out. Its PAW file is pslibrary's, regenerated with an added f projector that was set by agreement with VASP.", "Without spin–orbit coupling, the gap in r²SCAN+rVV10 of a compound of Pb, Bi or Po can be far wider than the real one, as it is in PbTe and Bi₂Te₃.", "With spin–orbit coupling a gap in r²SCAN+rVV10 is usually too narrow, so it needn't be nearer the real one than the gap without."], "structure": {"cell": {"a": 7.222, "b": 12.508, "c": 7.324, "beta": 109.2}, "sites": [["Na", "2a", 0, 0, 0], ["Na", "4g", 0, 0.3282, 0], ["Tb", "2d", 0, 0.5, 0.5], ["Bi", "4h", 0, 0.1661, 0.5], ["Se", "4i", 0.2523, 0, 0.7398], ["Se", "8j", 0.2432, 0.3362, 0.7385]], "relaxed_in": "r²SCAN+rVV10", "starting_structure": "a calculated one from the Alexandria database"}, "values": {"refractive_index_at_long_wavelengths": 2.86, "electronic_permittivity": 8.21, "refractive_index_at_589_nm": 3.23, "refractive_index_at_589_nm_by_polarisation": {"perpendicular to the ab plane": 2.99, "along a": 3.35, "along b": 3.36}, "birefringence_at_long_wavelengths": 0.233, "birefringence_at_589_nm": 0.369, "abbe_number": null, "onset_of_direct_absorption_at_1_per_μm_eV": 2.89, "onset_above_band_gap_eV": 0.48, "onset_of_direct_absorption_at_10_per_μm_eV": 2.97, "direct_absorption_at_589_nm_per_μm": 0, "efficiency_of_an_ideal_solar_cell_0.5_μm_thick_by_direct_absorption_percent": 5.7}, "ground_state": {"method": "r²SCAN+rVV10", "program": "Our DFT code, and our DFT code for spin–orbit coupling", "energy_above_hull_meV_per_atom": 2, "magnetic_order_without_4f_moments": "none"}, "notes_on_the_results": {"notes": ["Every transition is moved up by 0.28 eV, which makes the least direct gap 2.67 eV, as in HSE06. The band gap in HSE06 is 2.41 eV, and without phonons nothing is absorbed between the two.", "The transition across r²SCAN+rVV10's least direct gap, at the zone-boundary point k = (0, 0, 0.5), is forbidden or nearly so: its Kane energy 2|p|²/m is under 0.01 eV. The first transition at that point whose mean Kane energy is 1 eV or more lies 0.36 eV higher.", "The polarisations' onsets lie close together: their spread, from where one reaches 1 per μm to where all do, is 0.03 eV.", "Up to 10 eV, the mean ε₂, smoothed by 0.1 eV, has peaks of 19 at 4.1 eV and 6.2 at 6.7 eV.", "The mean index rises by 0.3968 from 656 to 486 nm, for an Abbe number of 5.6, which doesn't count, since the crystal absorbs at or near those wavelengths.", "The mean indices, the absorption, its onsets and the efficiency are from n and k averaged over the three principal polarisations, whose permittivities are the eigenvalues of the complex tensor. The electronic permittivity is the mean of those eigenvalues in the static limit, and so needn't be the mean index squared.", "Sunlight (AM1.5G) offers 7.4 mA/cm² above the band gap of 2.41 eV, of which a film 500 nm thick on a mirror, with no reflection at its front, absorbs 2.9 by direct transitions. With only the radiative loss of a perfect absorber with that gap, a film's efficiency would be 5.7%.", "Spin–orbit coupling, which is left out, narrows the least direct gap by an estimated 0.62 eV, and may move the onsets by as much. The absorption at 589 nm could then be much stronger. A solar cell's efficiency could be far from this one. That estimate is from r²SCAN's gaps with and without the coupling, in our DFT code.", "The remaining notes are on the crystal's structure and ground state.", "The earlier builds can't add it with PAW files that hold 4f electrons in the core. The two runs' gaps are 1.52 eV with the coupling and 2.14 eV without it, and the gap that is given adds that change to the ground state's own."]}, "run_times": {"this_property": ["Our DFT code, HSE06 single point with band energies (12 atoms, 36 k-points, bands at 8 k-points): 3.9 min on 16 vCPUs (Intel Xeon).", "Our DFT code, r²SCAN+rVV10 single point with independent-particle optics (12 atoms, 63 k-points, 144 bands, k·p interpolation between the k-points): 2.9 min on 4 vCPUs (Intel Xeon).", "Our DFT code, r²SCAN+rVV10 single point with independent-particle optics (12 atoms, 63 k-points, 1 k-point for the optics, 27 empty bands): 63 s on 4 vCPUs (Intel Xeon).", "Together these used 78 vCPU-minutes."]}}